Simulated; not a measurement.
{"material": "Al0.75Sc0.25N with Mg on 8.33% of the cation sites and Si on 8.33% of the cation sites, stress-free", "wanted": "its permittivity, stiffness and piezoelectric constants", "series": ["Wurtzites with 4 Mg on cation sites and 4 Si on cation sites, in a cell of 48 formula units, stress-free: the host changes", "Al0.75Sc0.25N with 4 Mg on cation sites and 4 X on cation sites, in a cell of 48 formula units, stress-free: the element X changes", "Al0.75Sc0.25N with n Mg on cation sites and n Si on cation sites, in a cell of 48 formula units, stress-free: the number n changes", "Al0.75Sc0.25N with 4 X on cation sites and 4 Si on cation sites, in a cell of 48 formula units, stress-free: the element X changes"], "method": "Plane-wave PAW DFT in our DFT code, at 0 K, in a neutral periodic cell of 48 formula units, Al28Sc12Si4Mg4N48, with a smooth cutoff centred at 570 eV (510 in HSE06). Structures were searched with the learned potential PET-MAD, and relaxed on the forces of r²SCAN+rVV10. The cations are in one fixed quasi-random arrangement. The cell's a and c are relaxed, and it keeps its hexagonal shape. Values in r²SCAN, PBEsol, LDA and HSE06 are each relaxed again in that functional, on its own lattice. Gaps are between the last filled and the first empty level on four k-points that include Γ, after a search for lower electronic states. Optical permittivities and Born charges are by perturbation theory, on k-points that our DFT code refines. The ions' harmonic response, the stiffness and the Berry phases are by finite differences on the k-point (¼, ¼, ¼), and in HSE06 on those four points.", "definitions": "Permittivities are relative and at fixed strain, stiffnesses are at fixed field, and piezoelectric constants are the proper ones. All are those of one domain, with no part from moving walls, hopping defects or a change of phase. Axis 3 is c, from a cation to the anion that it bonds along c, and the tensors are averaged about it. d33f = e33/C33 and e31f = e31 − e33·C13/C33 are a clamped film's, kt² = e33²/(e33² + ε₀·ε33·C33), and the sound speed is the longitudinal one at open circuit. The effective polar frequency is that at which one vibration with all the Born charges' strength would give the ions' part of the permittivity. The shifts are means along axis 3, for a field or a strain along it, and linearity is tested only there. Coordinations are Hoppe's effective ones.", "known_errors": ["Mean errors of r²SCAN+rVV10 against measurements at room temperature, with marks that were set beforehand: undoped wurtzites' stiffness, 5% on 15 values (mark 10%); undoped wurtzites' piezoelectric constants, 17% on 6 values (mark 20%); undoped wurtzites' static permittivity, 8% on 5 values (mark 15%); AlScN's stiffness, 5% on 14 values (mark 10%) and 8% on 6 changes with doping (mark 50%); AlScN's piezoelectric constants e, 10% on 11 values (mark 20%) and 22% on 2 changes with doping (mark 50%); AlScN's piezoelectric constants d, 13% on 7 values (mark 30%); d33 in wurtzite alloys other than AlScN, 57% on 4 values (mark 30%), which misses; their gain in d33, 37% on 6 changes with doping (mark 50%); AlN alloys' coupling, 36% on 7 values (mark 30%) and 65% on 2 changes with doping (mark 50%), which misses; AlN alloys' sound speed, 6% on 5 values (mark 7%) and 20% on 3 changes with doping (mark 50%); AlN alloys' static permittivity, 19% on 8 values (mark 20%); wurtzites' optical permittivity, 12% on 11 values (mark 10%) and 37% on 5 changes with doping (mark 50%), which misses.", "For AlN and its alloys alone, the sizes were off by these amounts: static permittivity −35 to +15% (9 values); constants e −13 to +24% (14 values); constants d −22 to +28% (9 values); coupling −4 to +94% (7 values); stiffness −16 to +14% (19 values); optical permittivity −6 to −3% (3 values).", "Most alloys' measured values are films' or resonators', and laboratories differ by up to about half, so that error may not all be the method's. Strained films, GaN's piezoelectric constants and hosts other than AlN, GaN and ZnO weren't checked against measurements.", "Against denser k-meshes, in three alloys, the semilocal permittivities, stiffnesses and e33 moved by 0.2% at most, and the shears' e by under 2%.", "In 8 polar cells VASP, along our DFT code's patterns of shifts, differed on average by 12.6% in the ions' part of ε33, 1.2% in e33 and 0.3% in C33.", "In 12 nitride alloys, the standard deviation between two or three quasi-random arrangements was 0 to 8% in e33, 1 to 12% in d33f and 0 to 5% in ε33."], "phases": {"wurtzite": {"static_permittivity_33": {"r²SCAN+rVV10": 12.6, "r²SCAN": 12.63, "PBEsol": 13.5, "LDA": 13.26, "HSE06": 12.49}, "static_permittivity_11": {"r²SCAN+rVV10": 9.24, "r²SCAN": 9.28, "PBEsol": 9.81, "LDA": 9.6, "HSE06": 9.08}, "optical_permittivity_33": {"r²SCAN+rVV10": 5.05, "r²SCAN": 5.03, "PBEsol": 5.53, "LDA": 5.47, "HSE06": 4.82}, "optical_permittivity_11": {"r²SCAN+rVV10": 4.81, "r²SCAN": 4.79, "PBEsol": 5.24, "LDA": 5.18, "HSE06": 4.61}, "e33_C_per_m2": {"r²SCAN+rVV10": 2.27, "r²SCAN": 2.19, "PBEsol": 2.39, "LDA": 2.52, "HSE06": 2.27}, "e31_C_per_m2": {"r²SCAN+rVV10": -0.71, "r²SCAN": -0.68, "PBEsol": -0.73, "LDA": -0.77, "HSE06": -0.7}, "e15_C_per_m2": {"r²SCAN+rVV10": -0.28, "r²SCAN": -0.27, "PBEsol": -0.3, "LDA": -0.31, "HSE06": -0.28}, "d33_pm_per_V": {"r²SCAN+rVV10": 15.6, "r²SCAN": 14.6, "PBEsol": 19.3, "LDA": 20.4, "HSE06": 15.6}, "d31_pm_per_V": {"r²SCAN+rVV10": -5.7, "r²SCAN": -5.4, "PBEsol": -7.1, "LDA": -7.5, "HSE06": -5.7}, "d15_pm_per_V": {"r²SCAN+rVV10": -2.8, "r²SCAN": -2.6, "PBEsol": -3.1, "LDA": -3.1, "HSE06": -2.7}, "d33f_pm_per_V": {"r²SCAN+rVV10": 9.53, "r²SCAN": 9.13, "PBEsol": 11.18, "LDA": 11.49, "HSE06": 9.59}, "e31f_C_per_m2": {"r²SCAN+rVV10": -1.9, "r²SCAN": -1.8, "PBEsol": -2.11, "LDA": -2.29, "HSE06": -1.9}, "thickness_coupling_kt2_percent": {"r²SCAN+rVV10": 16.2, "r²SCAN": 15.1, "PBEsol": 18.3, "LDA": 19.8, "HSE06": 16.4}, "C33_GPa": {"r²SCAN+rVV10": 238, "r²SCAN": 240, "PBEsol": 214, "LDA": 220, "HSE06": 237}, "C11_GPa": {"r²SCAN+rVV10": 318, "r²SCAN": 317, "PBEsol": 299, "LDA": 314, "HSE06": 320}, "C12_GPa": {"r²SCAN+rVV10": 146, "r²SCAN": 142, "PBEsol": 142, "LDA": 152, "HSE06": 144}, "C13_GPa": {"r²SCAN+rVV10": 125, "r²SCAN": 122, "PBEsol": 124, "LDA": 132, "HSE06": 125}, "C44_GPa": {"r²SCAN+rVV10": 103, "r²SCAN": 103, "PBEsol": 96, "LDA": 100, "HSE06": 105}, "sound_speed_along_c_km_per_s": {"r²SCAN+rVV10": 9.22, "r²SCAN": 9.22, "PBEsol": 8.86, "LDA": 8.95, "HSE06": 9.21}, "gap_eV": {"r²SCAN+rVV10": 3.06, "r²SCAN": 3.07, "PBEsol": 2.66, "LDA": 2.64, "HSE06": 4.03}, "lattice_constants_A": {"r²SCAN+rVV10": [3.23, 4.987], "r²SCAN": [3.233, 5.001], "PBEsol": [3.236, 4.979], "LDA": [3.212, 4.929], "HSE06": [3.231, 4.986]}, "what_explains_them_in_r²SCAN+rVV10": {"c_over_a": 1.544, "mean_u": 0.3927, "least_and_most_buckling_of_a_column_A": [0.31, 0.65], "volume_per_cation_site_A3": 22.53, "density_g_per_cm3": 3.343, "by_element": {"Al": {"coordination": 3.9, "bond_A": 1.897, "bader_charge_e": 2.49, "born_charge_11_33_e": [2.61, 2.74], "shift_against_N_pm_per_MV_per_cm": 0.27, "shift_against_N_pm_per_percent_of_strain": 1.03}, "Si": {"coordination": 3.9, "bond_A": 1.778, "bader_charge_e": 3.14, "born_charge_11_33_e": [3.22, 3.26], "shift_against_N_pm_per_MV_per_cm": 0.18, "shift_against_N_pm_per_percent_of_strain": 0.54}, "Sc": {"coordination": 4.0, "bond_A": 2.077, "bader_charge_e": 1.88, "born_charge_11_33_e": [2.99, 3.29], "shift_against_N_pm_per_MV_per_cm": 0.48, "shift_against_N_pm_per_percent_of_strain": 2.27}, "Mg": {"coordination": 4.0, "bond_A": 2.058, "bader_charge_e": 1.7, "born_charge_11_33_e": [1.88, 2.0], "shift_against_N_pm_per_MV_per_cm": 0.3, "shift_against_N_pm_per_percent_of_strain": 1.44}, "N": {"coordination": 3.6, "bond_A": 1.917, "bader_charge_e": -2.33, "born_charge_11_33_e": [-2.69, -2.86]}}, "largest_shear_stress_that_the_held_shape_leaves_GPa": 0.6, "effective_polar_frequency_11_33_per_cm": [615, 498], "ions'_part_of_the_permittivity_33": {"linear": 7.55, "between fields of ±1 MV/cm": 7.55}, "with_the_ions_clamped": {"e33_C_per_m2": -0.49, "C33_GPa": 388}, "ions'_part_of_e33_C_per_m2": {"linear": 2.75, "between strains of ±0.5%": 2.75}}}}, "changes": {"from": "AlN with Sc on 25% of the cation sites, stress-free", "the wurtzite phase's static permittivity along c": {"r²SCAN+rVV10": 0.63, "r²SCAN": 0.65, "PBEsol": 0.7, "LDA": 0.68, "HSE06": 0.63, "methods_agree_on_the_sign": "yes"}, "the wurtzite phase's e33, in C/m²": {"r²SCAN+rVV10": 0.02, "r²SCAN": 0.02, "PBEsol": 0.03, "LDA": 0.03, "HSE06": 0.0, "methods_agree_on_the_sign": "too close to tell"}, "the wurtzite phase's d33 with its plane clamped, in pm/V": {"r²SCAN+rVV10": 0.47, "r²SCAN": 0.47, "PBEsol": 0.63, "LDA": 0.65, "HSE06": 0.39, "methods_agree_on_the_sign": "yes"}, "the wurtzite phase's thickness coupling kt², in %": {"r²SCAN+rVV10": 0.1, "r²SCAN": 0.1, "PBEsol": 0.3, "LDA": 0.3, "HSE06": -0.2, "methods_agree_on_the_sign": "no"}, "the wurtzite phase's C33, in GPa": {"r²SCAN+rVV10": -10, "r²SCAN": -11, "PBEsol": -10, "LDA": -10, "HSE06": -9, "methods_agree_on_the_sign": "yes"}}, "r²SCAN+rVV10_structure_of_the_wurtzite_phase": {"cell_A": [[9.69, 0.0, 0.0], [0.0, 11.189, 0.0], [0.0, 0.0, 9.973]], "fractional_positions": {"Al": "0.0015 0.0038 0.0022; 0.1612 0.2478 0.0009; 0.0003 0.1640 0.2507; 0.1585 0.4074 0.2465; 0.9971 0.0004 0.5014; 0.9914 0.1691 0.7530; 0.9989 0.4961 0.9966; 0.1581 0.9197 0.2586; 0.9953 0.4952 0.5041; 0.1573 0.7506 0.5092; 0.9901 0.6645 0.7494; 0.1602 0.9210 0.7489; 0.3277 0.1739 0.2623; 0.5018 0.4122 0.2611; 0.5079 0.2527 0.4999; 0.3307 0.4960 0.0054; 0.5015 0.7491 0.9948; 0.5089 0.9197 0.2581; 0.5136 0.7472 0.5052; 0.5090 0.9127 0.7482; 0.8384 0.2467 0.0010; 0.6685 0.1634 0.2587; 0.8315 0.2544 0.5031; 0.6724 0.1659 0.7518; 0.8387 0.7517 0.0002; 0.8378 0.9209 0.2536; 0.6764 0.5037 0.5033; 0.8400 0.9164 0.7514", "Si": "0.1528 0.2545 0.5028; 0.1549 0.4134 0.7544; 0.8395 0.4152 0.7590; 0.6828 0.6744 0.7596", "Sc": "0.1577 0.7514 0.9893; 0.3307 0.9984 0.0105; 0.4999 0.2543 0.0041; 0.3350 0.9925 0.4817; 0.3292 0.1617 0.7354; 0.4999 0.4193 0.7363; 0.3336 0.6757 0.2483; 0.3194 0.4971 0.4823; 0.3314 0.6686 0.7374; 0.6734 0.9955 0.9886; 0.8329 0.4130 0.2464; 0.6684 0.6694 0.2432", "Mg": "0.0039 0.6668 0.2529; 0.6759 0.0003 0.5032; 0.6655 0.5013 0.9901; 0.8387 0.7508 0.4950", "N": "0.0035 0.0055 0.1928; 0.1639 0.2457 0.1917; 0.0068 0.1716 0.4485; 0.1409 0.3973 0.4384; 0.9992 0.0090 0.6919; 0.1427 0.2654 0.6839; 0.0000 0.1680 0.9412; 0.1627 0.4122 0.9320; 0.0114 0.4918 0.1802; 0.1687 0.7672 0.1917; 0.0160 0.6509 0.4602; 0.1504 0.9098 0.4476; 0.9974 0.4869 0.7029; 0.1469 0.7564 0.7054; 0.9838 0.6524 0.9368; 0.1567 0.9286 0.9353; 0.3328 0.0070 0.2311; 0.4972 0.2470 0.2180; 0.3157 0.1905 0.4617; 0.5117 0.4175 0.4620; 0.3361 0.9805 0.6942; 0.5129 0.2418 0.6902; 0.3207 0.1720 0.9416; 0.4844 0.4225 0.9359; 0.3290 0.4838 0.2079; 0.5000 0.7673 0.1812; 0.3344 0.6806 0.4730; 0.5105 0.9023 0.4438; 0.2976 0.4859 0.6912; 0.5312 0.7428 0.6976; 0.3411 0.6568 0.9511; 0.4947 0.9058 0.9344; 0.6672 0.0037 0.2010; 0.8348 0.2349 0.1907; 0.6710 0.1784 0.4465; 0.8338 0.4166 0.4563; 0.6741 0.0004 0.7161; 0.8324 0.2632 0.6968; 0.6789 0.1756 0.9383; 0.8453 0.4067 0.9330; 0.6527 0.4907 0.1935; 0.8381 0.7637 0.1862; 0.6612 0.6578 0.4473; 0.8475 0.9241 0.4380; 0.6992 0.5129 0.7057; 0.8292 0.7490 0.7053; 0.6710 0.6796 0.9350; 0.8553 0.9110 0.9395"}}, "run_times": ["one phase's search with PET-MAD, and its r²SCAN+rVV10 relaxations in our DFT code, 2 runs (96 atoms): 148 to 289 s each on 8 vCPUs (AMD EPYC, Intel Xeon).", "r²SCAN+rVV10 relaxations and responses to fields and strains, for 1 phase, in our DFT code (96 atoms): 1,486 s on 16 vCPUs (Intel Xeon).", "the phases relaxed again in r²SCAN, in our DFT code, with steps from PET-MAD (96 atoms): 56 s on 8 vCPUs (Intel Xeon).", "r²SCAN relaxations and responses to fields and strains, for 1 phase, in our DFT code (96 atoms): 346 s on 16 vCPUs (AMD EPYC 9R45).", "the phases relaxed again in PBEsol, in our DFT code, with steps from PET-MAD (96 atoms): 62 s on 8 vCPUs (Intel Xeon).", "PBEsol relaxations and responses to fields and strains, for 1 phase, in our DFT code (96 atoms): 256 s on 16 vCPUs (AMD EPYC).", "the phases relaxed again in LDA, in our DFT code, with steps from PET-MAD (96 atoms): 53 s on 8 vCPUs (Intel Xeon).", "LDA relaxations and responses to fields and strains, for 1 phase, in our DFT code (96 atoms): 371 s on 16 vCPUs (Intel Xeon 6975P-C).", "HSE06 relaxations and responses to fields and strains, for 1 phase, in our DFT code (96 atoms): 6,285 s on 16 vCPUs (Intel Xeon)."]}